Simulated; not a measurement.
{"formula": "Zr2Rh6C", "space_group": "Fm-3m", "property": "plasma frequency and Fermi velocity", "method": {"name": "r²SCAN", "program": "The DFT code and BoltzTraP2 26.3.1", "known_error": "In our tests on 28 metals, its plasma frequencies missed the measured ones by 13% in the median and were mostly too high, most of all in the magnets Fe and FeSn, at 1.7 and 2.6 times the measured."}, "notes": ["BoltzTraP2 interpolated the bands from 145 irreducible k-points. The sums over the Fermi surface are at 300 K, without spin–orbit coupling. The plasma frequency is Drude's, unscreened. All electrons are taken to have one mean free path λ, which isn't calculated. Correlations that make electrons heavier are left out."], "structure": {"cell": {"a": 7.999}, "sites": [["Zr", "8c", 0.25, 0.25, 0.25], ["Rh", "24e", 0.2538, 0, 0], ["C", "4a", 0, 0, 0]], "relaxed_in": "r²SCAN", "starting_structure": "a calculated one, made by putting other elements into a structure from the Materials Project or the Crystallography Open Database and relaxing it with the learned potential PET-OMat"}, "values": {"plasma_frequency_eV": 4.1, "rms_fermi_velocity_1e5_m_per_s": 3.55, "resistivity_times_mean_free_path_1e-16_ohm_m2": 11.1}, "ground_state": {"method": "r²SCAN", "program": "dft", "energy_above_hull_meV_per_atom": 0, "magnetic_order": "none"}, "notes_on_the_results": {"notes": ["On their own k-mesh, these sums have 0.73 states per eV and atom at the Fermi level."]}, "run_times": {"this_property": ["r²SCAN single point with band energies, 3 runs (9 atoms, 7×7×7 k-mesh): from 11 s (bands at 29 k-points) to 24 s (bands at 145 k-points) on 4 vCPUs (AMD EPYC), summing to 50 s.", "r²SCAN single point with band energies, 2 runs (9 atoms, 7×7×7 k-mesh, bands at 320 k-points): 12 to 15 s each on 16 vCPUs (AMD EPYC).", "BoltzTraP2, band interpolation and Boltzmann transport, 3 runs (9 atoms, 9 bands): from 5 s (29 irreducible k-points) to 8 s (145 irreducible k-points) on 4 vCPUs (AMD EPYC), summing to 19 s.", "Together these used 12 vCPU-minutes."]}}